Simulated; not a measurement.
{"material": "LaGa₀.₅Y₀.₅O₃/LaScO₃ on LaGa₀.₅Y₀.₅O₃(001)", "family": "junctions of perovskite oxides", "design": {"substrate": "LaGa0.5Y0.5O3", "face": "001", "first": "LaGa0.5Y0.5O3", "second": "LaScO3"}, "junction": "LaGa₀.₅Y₀.₅O₃/LaScO₃ on LaGa₀.₅Y₀.₅O₃(001)", "structure": "perovskite", "substrate": "LaGa₀.₅Y₀.₅O₃", "face": "(001)", "method": {"program": "dft", "version": "0.2.0 for most permittivities and relaxations of superlattices", "settings": "PAW at 520 eV. Each layer is relaxed in r²SCAN as a strained bulk crystal. Its band edges are those of a dielectric-dependent hybrid, which is PBE0 with its share of exact exchange set once to the inverse of the layer's electronic permittivity in r²SCAN. r²SCAN adds the shifts from a finer k-mesh and from spin–orbit coupling. The potentials at the atoms of an r²SCAN superlattice line up the two layers, whose middles are held while the interfaces relax, and the barriers are the mean of its two interfaces'."}, "check_against_measurements": {"summary": "The barrier for holes was compared with five measured junctions (Schafranek et al., 2011; Treske et al., 2015; Baniecki et al., 2017; Kim et al., 2019; Hoffmann et al., 2026), which are too few for a verdict. Two of the five are photoemission values that their authors think 0.3 and 0.4 eV too small, and two more junctions were left out since laboratories disagree. Its mean error was 0.58 eV in a value, more than the measured values' mean size of 0.34 eV, and 0.43 eV in a change between two junctions, which beats predicting no change (0.73 eV) only through one of the five. Two barriers calculated as 1.1 eV were measured as 0.16 and 0.30 eV, and one calculated as −0.54 eV as 0.15 eV. HSE06, which hadn't been chosen beforehand, did better on the same five, with 0.37 eV in a value and 0.16 eV in a change. The barrier for electrons did worse than predicting no change, with a mean error of 1.2 eV on six junctions, whose values were derived from valence offsets and gaps, or from tunnelling fits that their authors call underestimates (Kim et al., 2017 and 2019; Cho et al., 2021). Alloys and the gaps are unchecked.", "properties": {"barrier for holes": {"bar": "missed, with too few cases, an error in a change of 0.43 eV, against a bar of 0.35 and 0.73 for predicting no change, and an error in a value of 0.58 eV, against a bar of 0.17", "least_change_taken_as_resolved": "0.75 eV"}}, "failed": {"barrier for electrons": "an error in a change of 0.83 eV, against a bar of 0.13 and 0.27 for predicting no change"}}, "warnings": "An alloy is one small ordered cell, the interfaces are undoped, and the atoms don't vibrate. Whether a layer could be grown, or would relax its strain, separate or take another structure, is untested. Each bulk layer keeps a centre of inversion, so a ferroelectric is calculated unpolarised. The superlattice's free planes can polarise. In five junctions with a titanate, barring their moves in the plane changed the r²SCAN line-up by up to 0.05 eV. Relaxed in the DFT code's r²SCAN, eleven alloys' lattice constants lay from 0.1% below to 0.8% above the interpolated ones, so an alloy's strains can be out by that much. Two B cations in equal amounts are in rock-salt order, whose gap may be far from a random alloy's. The layers share an AO plane at one interface and a BO₂ plane at the other, and the barriers are the mean of the two. Those planes leave no charge even where the cations' valences differ, so any electron gas is left out.", "definitions": "The barrier for electrons is the second layer's conduction edge less the first's, and that for holes is the first's valence edge less the second's. Of the four methods, the last is the result, and the only one that the check against measurements speaks of. The substrate only sets the lattice in the plane. Strain is positive under tension, against a lattice that in an alloy is interpolated linearly between calculated ones.", "barriers_from_the_first_layer_into_the_second_eV": {"r²SCAN": {"electrons": -0.583, "holes": 0.137}, "HSE06": {"electrons": -0.503, "holes": 0.104}, "dielectric-dependent hybrid": {"electrons": -0.565, "holes": 0.053}, "that hybrid with spin–orbit coupling": {"electrons": -0.564, "holes": 0.045}}, "calculated_alignment": "between straddling and staggered, as one barrier is under 0.1 eV", "layers": [{"material": "LaGa₀.₅Y₀.₅O₃", "is_an_ordered_model_of_an_alloy": true, "strains_along_the_cell_vectors_in_the_plane_percent": [0.0, 0.0], "principal_strains_in_the_plane_percent": [0.0, 0.0], "strain_along_the_growth_percent": 0.41, "mean_bonds_A": {"Ga–O": 2.013, "Y–O": 2.229}, "mean_B_O_B_angles_degrees": {"in the plane": 148.3, "across the plane": 146.3}, "electronic_permittivity_r2scan": 4.45, "share_of_exact_exchange": 0.225, "orbitals_of_the_edges_r2scan": {"valence": {"O 2p": 0.949, "La 5p": 0.025, "La 5d": 0.013}, "conduction": {"O 2s": 0.019, "O 2p": 0.042, "Ga 4p": 0.017, "Y 4d": 0.204, "La 5d": 0.243, "La 4f": 0.471}}, "gap_eV": {"r²SCAN": 4.87, "HSE06": 6.161, "dielectric-dependent hybrid": 6.67, "that hybrid with spin–orbit coupling": 6.672}, "structure_before_relaxing_A": {"symbols": ["O", "O", "O", "O", "O", "O", "O", "O", "O", "O", "O", "O", "Ga", "Y", "Y", "Ga", "La", "La", "La", "La"], "cell": [[5.755, 0.0, 0.0], [0.0, 5.755, 0.0], [0.0, 0.0, 8.138]], "positions": [[1.294875, 1.582625, -0.20347], [4.172375, 1.294875, 0.20347], [1.582625, 4.460125, -0.20347], [4.460125, 4.172375, 0.20347], [0.287722, 0.0, 2.0345], [2.589778, 2.8775, 2.0345], [1.294875, 1.582625, 4.27247], [4.172375, 1.294875, 3.86553], [1.582625, 4.460125, 4.27247], [4.460125, 4.172375, 3.86553], [-0.287722, 0.0, 6.1035], [3.165222, 2.8775, 6.1035], [0.0, 0.0, 0.0], [2.8775, 2.8775, 0.0], [0.0, 0.0, 4.069], [2.8775, 2.8775, 4.069], [2.8775, 0.0, 2.0345], [0.0, 2.8775, 2.0345], [2.8775, 0.0, 6.1035], [0.0, 2.8775, 6.1035]]}, "structure_after_relaxing_A": {"symbols": ["O", "O", "O", "O", "O", "O", "O", "O", "O", "O", "O", "O", "Ga", "Y", "Y", "Ga", "La", "La", "La", "La"], "cell": [[5.755, 0.0, 0.0], [0.0, 5.755, 0.0], [0.120822, 0.0, 8.171744]], "positions": [[1.206693, 1.63403, 7.724185], [4.165321, 1.117403, 0.448086], [1.710501, 4.637597, 7.723658], [4.669129, 4.12097, 0.447559], [0.617672, 0.181581, 1.928787], [2.320239, 3.059081, 2.157085], [1.348232, 1.760097, 4.533958], [4.023782, 1.24347, 3.638313], [1.85204, 4.51153, 4.533431], [4.52759, 3.994903, 3.637786], [5.25815, -0.181581, 6.242957], [3.555583, 2.695919, 6.014659], [0.0, 0.0, -0.0], [2.8775, 2.8775, 0.0], [0.060411, -0.0, 4.085872], [2.937911, 2.8775, 4.085872], [2.977063, -0.239508, 2.06608], [-0.039152, 2.637992, 2.019792], [2.898759, 0.239508, 6.105664], [0.159974, 3.117008, 6.151952]]}}, {"material": "LaScO₃", "is_an_ordered_model_of_an_alloy": false, "strains_along_the_cell_vectors_in_the_plane_percent": [0.38, 0.38], "principal_strains_in_the_plane_percent": [0.38, 0.38], "strain_along_the_growth_percent": -0.42, "mean_bonds_A": {"Sc–O": 2.108}, "mean_B_O_B_angles_degrees": {"in the plane": 149.4, "across the plane": 147.0}, "electronic_permittivity_r2scan": 4.63, "share_of_exact_exchange": 0.216, "orbitals_of_the_edges_r2scan": {"valence": {"O 2p": 0.96, "La 5p": 0.011, "La 5d": 0.019, "La 4f": 0.006}, "conduction": {"O 2p": 0.021, "Sc 3d": 0.629, "La 5d": 0.097, "La 4f": 0.251}}, "gap_eV": {"r²SCAN": 4.424, "HSE06": 5.762, "dielectric-dependent hybrid": 6.158, "that hybrid with spin–orbit coupling": 6.153}, "structure_before_relaxing_A": {"symbols": ["O", "O", "O", "O", "O", "O", "O", "O", "O", "O", "O", "O", "Sc", "Sc", "Sc", "Sc", "La", "La", "La", "La"], "cell": [[5.755, 0.0, 0.0], [0.0, 5.755, 0.0], [0.0, 0.0, 8.088391]], "positions": [[1.294875, 1.582625, -0.202227], [4.172375, 1.294875, 0.202227], [1.582625, 4.460125, -0.202227], [4.460125, 4.172375, 0.202227], [0.287726, 0.0, 2.022098], [2.589774, 2.8775, 2.022098], [1.294875, 1.582625, 4.246422], [4.172375, 1.294875, 3.841969], [1.582625, 4.460125, 4.246422], [4.460125, 4.172375, 3.841969], [-0.287726, 0.0, 6.066293], [3.165226, 2.8775, 6.066293], [0.0, 0.0, 0.0], [2.8775, 2.8775, 0.0], [0.0, 0.0, 4.044196], [2.8775, 2.8775, 4.044196], [2.8775, 0.0, 2.022098], [0.0, 2.8775, 2.022098], [2.8775, 0.0, 6.066293], [0.0, 2.8775, 6.066293]]}, "structure_after_relaxing_A": {"symbols": ["O", "O", "O", "O", "O", "O", "O", "O", "O", "O", "O", "O", "Sc", "Sc", "Sc", "Sc", "La", "La", "La", "La"], "cell": [[5.755, 0.0, 0.0], [0.0, 5.755, 0.0], [0.0, 0.0, 8.072998]], "positions": [[1.186764, 1.698231, 7.650661], [4.064264, 1.179269, 0.422337], [1.690736, 4.575731, 7.650661], [4.568236, 4.056769, 0.422337], [0.569916, 0.180392, 2.01825], [2.307584, 3.057892, 2.01825], [1.186764, 1.698231, 4.458836], [4.064264, 1.179269, 3.614162], [1.690736, 4.575731, 4.458836], [4.568236, 4.056769, 3.614162], [5.185084, -0.180392, 6.054749], [3.447416, 2.697108, 6.054749], [0.0, 0.0, 0.0], [2.8775, 2.8775, 0.0], [0.0, 0.0, 4.036499], [2.8775, 2.8775, 4.036499], [2.931074, -0.23303, 2.01825], [-0.053574, 2.64447, 2.01825], [2.823926, 0.23303, 6.054749], [0.053574, 3.11053, 6.054749]]}}], "superlattice": {"thicknesses_A": {"LaGa₀.₅Y₀.₅O₃": 22.5, "LaScO₃": 26.2}, "atoms_held": [1, 3, 6, 8, 11, 14, 17, 20, 23, 26, 29, 31, 34, 36, 39, 42, 45, 48, 51, 53, 56, 59, 63, 66, 70, 73, 76, 79, 82, 85, 89, 92, 95, 98, 102, 105, 108, 111, 115, 118], "structure_before_relaxing_A": {"symbols": ["O", "O", "O", "O", "O", "O", "O", "O", "O", "O", "O", "O", "O", "O", "O", "O", "O", "O", "O", "O", "O", "O", "O", "O", "O", "O", "O", "O", "O", "O", "O", "O", "O", "Ga", "Ga", "Ga", "Y", "Y", "Y", "Y", "Y", "Ga", "Ga", "Ga", "La", "La", "La", "La", "La", "La", "La", "La", "La", "La", "La", "O", "O", "O", "O", "O", "O", "O", "O", "O", "O", "O", "O", "O", "O", "O", "O", "O", "O", "O", "O", "O", "O", "O", "O", "O", "O", "O", "O", "O", "O", "O", "O", "O", "O", "O", "O", "O", "O", "O", "Sc", "Sc", "Sc", "Sc", "Sc", "Sc", "Sc", "Sc", "Sc", "Sc", "Sc", "Sc", "Sc", "La", "La", "La", "La", "La", "La", "La", "La", "La", "La", "La", "La", "La"], "cell": [[5.755, 0.0, 0.0], [0.0, 5.755, 0.0], [0.33226, 0.0, 48.70954]], "positions": [[1.418132, 1.63403, 48.261981], [1.206693, 1.63403, 7.724185], [1.327515, 1.63403, 15.895929], [4.286143, 1.117403, 8.61983], [4.406965, 1.117403, 16.791574], [1.921939, 4.637597, 48.261454], [1.710501, 4.637597, 7.723658], [1.831323, 4.637597, 15.895402], [4.789951, 4.12097, 8.619303], [4.910773, 4.12097, 16.791047], [0.617672, 0.181581, 1.928787], [0.738494, 0.181581, 10.100531], [0.859316, 0.181581, 18.272275], [2.320239, 3.059081, 2.157085], [2.441061, 3.059081, 10.328829], [2.561883, 3.059081, 18.500573], [1.348232, 1.760097, 4.533958], [1.469054, 1.760097, 12.705702], [1.589876, 1.760097, 20.877446], [4.023782, 1.24347, 3.638313], [4.144604, 1.24347, 11.810057], [4.265426, 1.24347, 19.981801], [1.85204, 4.51153, 4.533431], [1.972862, 4.51153, 12.705175], [2.093684, 4.51153, 20.876919], [4.52759, 3.994903, 3.637786], [4.648412, 3.994903, 11.80953], [4.769234, 3.994903, 19.981274], [5.25815, 5.573419, 6.242957], [5.378972, 5.573419, 14.414701], [3.555583, 2.695919, 6.014659], [3.676405, 2.695919, 14.186403], [3.797227, 2.695919, 22.358147], [0.0, 0.0, 0.0], [0.120822, 0.0, 8.171744], [0.241644, 0.0, 16.343488], [2.998322, 2.8775, 8.171744], [3.119144, 2.8775, 16.343488], [0.060411, 0.0, 4.085872], [0.181233, 0.0, 12.257616], [0.302055, 0.0, 20.42936], [2.937911, 2.8775, 4.085872], [3.058733, 2.8775, 12.257616], [3.179555, 2.8775, 20.42936], [2.977063, 5.515492, 2.06608], [3.097885, 5.515492, 10.237824], [3.218707, 5.515492, 18.409568], [5.715848, 2.637992, 2.019792], [0.08167, 2.637992, 10.191536], [0.202492, 2.637992, 18.36328], [2.898759, 0.239508, 6.105664], [3.019581, 0.239508, 14.277408], [0.159974, 3.117008, 6.151952], [0.280796, 3.117008, 14.323696], [0.401618, 3.117008, 22.49544], [1.519024, 1.698231, 24.068208], [1.519024, 1.698231, 32.141206], [1.519024, 1.698231, 40.214204], [4.396524, 1.179269, 24.912882], [4.396524, 1.179269, 32.98588], [4.396524, 1.179269, 41.058878], [4.064264, 1.179269, 0.422337], [2.022996, 4.575731, 24.068208], [2.022996, 4.575731, 32.141206], [2.022996, 4.575731, 40.214204], [4.900496, 4.056769, 24.912882], [4.900496, 4.056769, 32.98588], [4.900496, 4.056769, 41.058878], [4.568236, 4.056769, 0.422337], [0.902176, 0.180392, 26.508795], [0.902176, 0.180392, 34.581793], [0.902176, 0.180392, 42.654791], [2.639844, 3.057892, 26.508795], [2.639844, 3.057892, 34.581793], [2.639844, 3.057892, 42.654791], [1.519024, 1.698231, 28.949381], [1.519024, 1.698231, 37.022379], [1.519024, 1.698231, 45.095377], [4.396524, 1.179269, 28.104707], [4.396524, 1.179269, 36.177705], [4.396524, 1.179269, 44.250703], [2.022996, 4.575731, 28.949381], [2.022996, 4.575731, 37.022379], [2.022996, 4.575731, 45.095377], [4.900496, 4.056769, 28.104707], [4.900496, 4.056769, 36.177705], [4.900496, 4.056769, 44.250703], [5.517344, 5.574608, 22.472296], [5.517344, 5.574608, 30.545294], [5.517344, 5.574608, 38.618292], [5.517344, 5.574608, 46.69129], [3.779676, 2.697108, 30.545294], [3.779676, 2.697108, 38.618292], [3.779676, 2.697108, 46.69129], [0.332261, -0.0, 24.490545], [0.332261, -0.0, 32.563543], [0.332261, -0.0, 40.636541], [3.20976, 2.8775, 24.490545], [3.20976, 2.8775, 32.563543], [3.20976, 2.8775, 40.636541], [2.8775, 2.8775, -0.0], [0.332261, -0.0, 28.527044], [0.332261, -0.0, 36.600042], [0.332261, -0.0, 44.67304], [3.20976, 2.8775, 28.527044], [3.20976, 2.8775, 36.600042], [3.20976, 2.8775, 44.67304], [3.263334, 5.52197, 26.508795], [3.263334, 5.52197, 34.581793], [3.263334, 5.52197, 42.654791], [0.278687, 2.64447, 26.508795], [0.278687, 2.64447, 34.581793], [6.033686, 2.64447, 42.654791], [3.156186, 0.23303, 22.472296], [3.156186, 0.23303, 30.545294], [3.156186, 0.23303, 38.618292], [3.156186, 0.23303, 46.69129], [0.385835, 3.11053, 30.545294], [0.385835, 3.11053, 38.618292], [0.385835, 3.11053, 46.69129]]}, "structure_after_relaxing_A": {"symbols": ["O", "O", "O", "O", "O", "O", "O", "O", "O", "O", "O", "O", "O", "O", "O", "O", "O", "O", "O", "O", "O", "O", "O", "O", "O", "O", "O", "O", "O", "O", "O", "O", "O", "Ga", "Ga", "Ga", "Y", "Y", "Y", "Y", "Y", "Ga", "Ga", "Ga", "La", "La", "La", "La", "La", "La", "La", "La", "La", "La", "La", "O", "O", "O", "O", "O", "O", "O", "O", "O", "O", "O", "O", "O", "O", "O", "O", "O", "O", "O", "O", "O", "O", "O", "O", "O", "O", "O", "O", "O", "O", "O", "O", "O", "O", "O", "O", "O", "O", "O", "Sc", "Sc", "Sc", "Sc", "Sc", "Sc", "Sc", "Sc", "Sc", "Sc", "Sc", "Sc", "Sc", "La", "La", "La", "La", "La", "La", "La", "La", "La", "La", "La", "La", "La"], "cell": [[5.755, 0.0, 0.0], [0.0, 5.755, 0.0], [0.33226, 0.0, 48.70954]], "positions": [[1.536863, 1.631811, 48.335487], [1.206693, 1.63403, 7.724185], [1.328145, 1.634043, 15.891642], [4.286143, 1.117403, 8.61983], [4.408306, 1.117179, 16.796183], [1.94806, 4.54295, 48.339069], [1.710501, 4.637597, 7.723658], [1.830314, 4.635054, 15.89081], [4.789951, 4.12097, 8.619303], [4.909899, 4.122221, 16.794017], [0.556125, 0.140431, 1.89329], [0.738494, 0.181581, 10.100531], [0.866326, 0.179058, 18.25985], [2.342018, 3.032977, 2.065341], [2.441061, 3.059081, 10.328829], [2.561369, 3.056872, 18.501604], [1.33305, 1.764265, 4.489127], [1.469054, 1.760097, 12.705702], [1.591232, 1.756864, 20.880247], [4.000751, 1.228883, 3.609953], [4.144604, 1.24347, 11.810057], [4.26824, 1.2471, 20.003601], [1.848568, 4.504564, 4.480098], [1.972862, 4.51153, 12.705175], [2.101914, 4.509663, 20.873515], [4.519293, 3.981489, 3.594055], [4.648412, 3.994903, 11.80953], [4.772193, 3.981175, 19.983192], [5.255232, 5.5681, 6.223732], [5.378972, 5.573419, 14.414701], [3.548813, 2.688942, 5.998251], [3.676405, 2.695919, 14.186403], [3.781012, 2.701892, 22.427525], [0.016501, 0.003476, -0.002753], [0.120822, 0.0, 8.171744], [0.242804, -0.000551, 16.338198], [2.998322, 2.8775, 8.171744], [3.118532, 2.877284, 16.344881], [0.039308, -0.001966, 4.056584], [0.181233, 0.0, 12.257616], [0.314905, -0.011141, 20.406802], [2.935734, 2.866309, 4.038098], [3.058733, 2.8775, 12.257616], [3.175855, 2.883086, 20.443643], [2.959029, 5.504667, 1.997793], [3.097885, 5.515492, 10.237824], [3.2259, 5.514615, 18.41688], [5.717028, 2.659687, 1.955789], [0.08167, 2.637992, 10.191536], [0.203646, 2.637049, 18.360973], [2.889172, 0.235171, 6.077358], [3.019581, 0.239508, 14.277408], [0.157035, 3.109447, 6.133465], [0.280796, 3.117008, 14.323696], [0.392663, 3.093937, 22.491061], [1.523207, 1.698416, 24.068911], [1.519024, 1.698231, 32.141206], [1.520797, 1.699675, 40.225549], [4.401732, 1.191749, 24.91179], [4.396524, 1.179269, 32.98588], [4.399814, 1.184327, 41.086427], [4.151323, 1.188626, 0.400166], [2.025052, 4.580141, 24.072926], [2.022996, 4.575731, 32.141206], [2.023686, 4.577602, 40.225452], [4.902053, 4.055177, 24.929388], [4.900496, 4.056769, 32.98588], [4.901333, 4.061524, 41.088072], [4.559544, 4.121665, 0.393769], [0.905168, 0.182811, 26.5189], [0.902176, 0.180392, 34.581793], [0.901198, 0.185636, 42.691445], [2.642608, 3.060704, 26.503437], [2.639844, 3.057892, 34.581793], [2.645852, 3.06337, 42.685086], [1.518813, 1.699679, 28.951066], [1.519024, 1.698231, 37.022379], [1.508797, 1.71716, 45.131418], [4.396641, 1.180021, 28.106793], [4.396524, 1.179269, 36.177705], [4.393484, 1.174757, 44.306137], [2.021771, 4.574924, 28.950767], [2.022996, 4.575731, 37.022379], [2.038145, 4.593028, 45.136752], [4.899482, 4.058852, 28.109225], [4.900496, 4.056769, 36.177705], [4.912859, 4.059987, 44.319216], [5.492512, 5.558575, 22.528869], [5.517052, 5.575172, 30.547711], [5.517344, 5.574608, 38.618292], [5.568126, 5.607756, 46.789781], [3.779038, 2.696547, 30.545395], [3.779676, 2.697108, 38.618292], [3.751837, 2.707543, 46.734754], [0.332888, -0.005473, 24.511454], [0.332261, 0.0, 32.563543], [0.33469, 0.003288, 40.656308], [3.216786, 2.888677, 24.474799], [3.20976, 2.8775, 32.563543], [3.210388, 2.880507, 40.65381], [2.877554, 2.86145, 0.033978], [0.331913, 0.000476, 28.532275], [0.332261, 0.0, 36.600042], [0.345075, 0.009689, 44.728717], [3.209365, 2.878716, 28.525478], [3.20976, 2.8775, 36.600042], [3.205858, 2.876447, 44.715729], [3.265013, 5.523447, 26.508246], [3.263334, 5.52197, 34.581793], [3.269134, 5.527072, 42.691722], [0.281504, 2.645394, 26.517307], [0.278687, 2.64447, 34.581793], [6.033422, 2.650665, 42.694581], [3.153812, 0.261411, 22.468144], [3.156089, 0.233765, 30.545518], [3.156186, 0.23303, 38.618292], [3.163377, 0.213119, 46.757888], [0.384971, 3.110438, 30.546984], [0.385835, 3.11053, 38.618292], [0.377714, 3.113655, 46.757732]]}}, "run_times": ["r²SCAN relaxation of a strained layer in the DFT code, 4 runs (20 atoms): 56 to 159 s each on 16 vCPUs (Intel Xeon).", "r²SCAN bands and permittivity of a strained layer in the DFT code, 2 runs (20 atoms): 111 to 239 s each on 16 vCPUs (Intel Xeon).", "r²SCAN, HSE06, dielectric-dependent hybrid and spin–orbit levels of a strained layer in the DFT code, 2 runs (20 atoms): 222 to 291 s each on 16 vCPUs (Intel Xeon).", "r²SCAN relaxation of the superlattice (120 atoms): 324 s on 16 vCPUs (Intel Xeon)."]}